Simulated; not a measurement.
{"film": "amorphous In–Ga–Zn oxide (In:Ga:Zn = 2:1:3)", "defect": "one added H", "method": "Plane-wave PAW DFT in VASP 6.6.1, with the potentials In_d, Ga_d_GW, Zn, O and H, at 450 eV, in a periodic amorphous cell of about 72 metal atoms, made self-consistent at the one k-point (¼, ¼, ¼). Each run begins with a rough one in PBEsol, which in a charged cell gives a BRMIX warning, as it starts from neutral atoms. Every run is a single point at a structure that r²SCAN relaxed in our DFT code, in a cell that a learned potential had quenched. A defect's structure is a minimum from a search about one site. It needn't be the lowest there, nor its charge the stable one. The cell has one defect for about 100 O, and a uniform background cancels any charge. Its O are matched to the perfect film's by the least movement, which also names any vacant site, and a distance from the defect is from the nearest of that site and its H. r²SCAN and LAK are meta-GGAs, and HSE06 is a screened hybrid. A quadrupole coupling, as NMR sees it, is C_Q = eQV_zz/h, where V_zz is the largest principal value in size of the electric field gradient at the nucleus, with the atoms at rest and no spin. η is that tensor's asymmetry, from 0 to 1, and near 1 the sign of C_Q means little. Q is 2.85783 for ²H, −25.58 for ¹⁷O, 772 for ¹¹⁵In, 107 for ⁷¹Ga and 122 for ⁶⁷Zn, in mb (Pyykkö, Mol. Phys. 116, 1328, 2018), the last good to 8%. The cores are frozen, so their polarisation is left out. The atoms described are any H, any hydroxyl's O, the nearest metal to any H on metal and, where electrons are trapped, the nearby metal or pair of metals whose spheres gain most s electrons in r²SCAN. Beside an H, those must also match the metals that hold the electrons in our DFT code. If that leaves no O or no metal, the most changed one is added, which is that within 4 Å whose 1s level the defect moves most, up or down. In, Ga and Zn count as bonded to O within 2.65, 2.35 and 2.5 Å, and to H within 2.45, 2.2 and 2.25, and H to O within 1.3.", "film's_making": "The film is modelled by 7 cubic, periodic and stoichiometric cells of 162 atoms, with no surface and no hydrogen of their own. A learned potential cooled each from a melt, at 10 K/ps from 1,900 to 700 K, at no pressure. 3 more of this film's cells were dropped for beginning to crystallise. r²SCAN relaxed the cells to zero pressure, though a cube keeps a shear stress of about 1 GPa, and aged them: it put a vacancy (neutral, and +2) or a proton at each O, or a hydride beside each metal atom, relaxed, undid that and relaxed again, and kept any form that was over 0.04 eV lower with no O–O or metal–metal bond. A wider search can still find lower ones. A sputtered or ALD film isn't made so, and its structure may differ.", "known_errors": "Against PySCF's r²SCAN with all electrons in 11 small molecules, the gradients at In, Ga and Zn were on average 10 to 12% too small with the usual potentials, and 2 to 4% with semicore ones, which free the next s and p shells. With either they were about 4% too small at O, and 3% too large at H. In four cells of amorphous InGaZnO₄, semicore potentials raised In's by 10%, Ga's by 9% and Zn's by 4%. No value here is corrected for that. In five defects' cells with the usual potentials, a cutoff of 600 eV or four k-points moved an element's in r²SCAN by under 1% on average. No larger cell was tried, and no second code has repeated a film.", "lab_check": "Against seven measured couplings of Zn, Ga and O in crystalline oxides and hydroxides, r²SCAN's median miss was 20%, which misses our bar of 15%, LAK's 20% and HSE06's 18%. r²SCAN's were 20 to 26% too small at three Ga, 43% at the one Zn, and up to 17% too large at three O. With semicore potentials, which we tried afterwards, its median miss was 18%. We found none at In or H, or in a film.", "series": "Quadrupole couplings: added H atoms in amorphous In–Ga–Zn oxide (In:Ga:Zn = 2:1:3)", "cell": {"name": "cell 2, site 155", "atoms_with_no_defect": "In24 Ga12 Zn36 O90", "side_Å": 12.63, "film's_density_g/cm³": 6.06}, "charge": "−1", "hydrogen_is": "a hydroxyl", "atoms_within_4_Å_of_the_defect_or_described_below,_by_their_numbers_in_this_cell,_xyz_in_Å": "H 162: 0.00 0.00 0.00; O 89: 0.79 -0.51 -0.46; O 133: -1.11 0.69 0.49; Zn 60: -2.22 -0.87 0.25; Zn 68: -0.73 2.29 -0.52; In 1: 1.03 0.53 -2.35; In 6: 2.15 -0.08 1.54; O 151: -0.94 -2.25 1.21; In 14: -0.04 -2.61 -0.79; O 142: 1.72 1.95 1.58; O 155: -1.96 -1.82 -1.45; O 140: 0.92 2.50 -1.49; Zn 63: -1.61 1.47 2.15; O 82: -1.13 0.63 -2.92; O 135: 0.94 -0.89 3.04; O 83: 0.47 -1.69 -2.87; Ga 27: -0.90 -1.50 2.99; Ga 30: -1.34 -1.19 -3.09; Zn 59: 2.33 2.85 -0.16; O 88: -2.07 -0.07 3.16; O 153: -2.46 2.61 -1.24; Ga 35: 3.20 -2.10 0.24; O 99: 1.78 -3.43 -0.14; O 115: -0.55 3.76 0.88; Ga 34: 0.60 3.21 2.29", "about_this_form": ["A wider search in r²SCAN has since found a lower form at this site and charge.", "Its H is bonded as at charge +1, and metals nearby trap the two further electrons. Except in Ga-rich films with no In, such forms nearly always lie over their site's form at +1 in HSE06, even with the Fermi level at the conduction edge.", "The film doesn't go back once this defect is undone, so its changes include a lasting rearrangement."], "nuclei": [{"nucleus": "²H of atom 162", "is": "a hydroxyl's H", "neighbours_(and_how_many_O_each_metal_has)": "nearest O at 1.051 and 1.40 Å; its O has In at 2.17 Å (6 O), In at 2.28 Å (6 O), In at 2.46 Å (4 O)", "C_Q_MHz": {"r²SCAN": 0.104, "LAK": 0.097, "HSE06": 0.103}, "η": {"r²SCAN": 0.06, "LAK": 0.07, "HSE06": 0.06}}, {"nucleus": "¹⁷O of atom 89", "is": "a hydroxyl's O", "neighbours_(and_how_many_O_each_metal_has)": "In at 2.17 Å (6 O), In at 2.28 Å (6 O), In at 2.46 Å (4 O); H at 1.051 Å", "from_the_defect_Å": 1.05, "in_the_perfect_film": "Ga at 1.82 Å (4 O), In at 2.11 Å (4 O), In at 2.29 Å (6 O)", "moved_from_there_Å": 1.42, "in_the_perfect_film_in_r²SCAN": {"C_Q_MHz": 5.0, "η": 0.25}, "C_Q_MHz": {"r²SCAN": 2.26, "LAK": 2.42, "HSE06": 2.42}, "η": {"r²SCAN": 0.83, "LAK": 0.98, "HSE06": 0.73}}, {"nucleus": "⁷¹Ga of atom 35", "is": "a metal with a share of the trapped electrons", "neighbours": "O at 1.86, 1.90 and 1.98 Å; nearest metal In at 2.62 Å", "from_the_defect_Å": 3.84, "in_the_perfect_film": "O at 1.82, 1.85, 1.85 and 1.90 Å; nearest metal Zn at 2.90 Å", "moved_from_there_Å": 0.53, "s_electrons_gained_in_r²SCAN": 0.12, "in_the_perfect_film_in_r²SCAN": {"C_Q_MHz": 18.5, "η": 0.38}, "C_Q_MHz": {"r²SCAN": 26.8, "LAK": 28.1, "HSE06": 28.0}, "η": {"r²SCAN": 0.2, "LAK": 0.28, "HSE06": 0.22}}, {"nucleus": "¹¹⁵In of atom 6", "is": "a metal with a share of the trapped electrons", "neighbours": "O at 2.08, 2.09, 2.34 and 2.46 Å; nearest metal Ga at 2.62 Å", "from_the_defect_Å": 2.65, "in_the_perfect_film": "O at 2.03, 2.05, 2.11 and 2.20 Å; nearest metal Ga at 3.07 Å", "moved_from_there_Å": 0.37, "s_electrons_gained_in_r²SCAN": 0.1, "in_the_perfect_film_in_r²SCAN": {"C_Q_MHz": 236, "η": 0.68}, "C_Q_MHz": {"r²SCAN": 283, "LAK": 288, "HSE06": 302}, "η": {"r²SCAN": 0.87, "LAK": 0.93, "HSE06": 0.91}}], "other_atoms_within_4_Å": {"columns": "the atom (and its neighbours), its distance from the defect in Å, C_Q in MHz in the perfect film in r²SCAN, the same here in r²SCAN, LAK and HSE06, and η here in r²SCAN", "rows": ["O 133 (Zn3) 1.40 -1.90 3.17 2.92 3.29 0.63", "Zn 60 (4 O) 2.40 -18.7 19.5 19.9 19.9 0.08", "Zn 68 (4 O) 2.46 19.7 16.4 16.7 17.1 0.95", "In 1 (6 O) 2.62 -229 118 117 126 0.78", "O 151 (InGaZn2) 2.72 -4.12 3.66 3.50 3.79 0.81", "In 14 (6 O) 2.73 207 191 189 199 0.44", "O 142 (InGaZn) 3.04 4.39 -5.32 -4.98 -5.59 0.77", "O 155 (InGaZn2) 3.05 -2.44 3.36 3.16 3.51 0.71", "O 140 (In2Zn2) 3.06 -1.87 -0.78 -0.72 -0.86 0.60", "Zn 63 (4 O) 3.06 -12.7 13.2 13.4 13.5 0.36", "O 82 (In2GaZn) 3.19 2.46 2.49 2.33 2.63 0.38", "O 135 (In2Ga) 3.31 4.96 4.72 4.33 5.01 0.36", "O 83 (In3Ga, was In2Ga) 3.36 4.49 -1.64 -1.48 -1.78 0.10", "Ga 27 (5 O, was 4 O) 3.46 15.5 12.5 12.6 12.9 0.11", "Ga 30 (4 O) 3.57 -8.1 16.5 16.8 17.1 0.98", "Zn 59 (4 O) 3.68 15.8 15.2 15.7 15.6 0.56", "O 88 (GaZn3) 3.77 -2.60 -2.47 -2.41 -2.54 0.78", "O 153 (InGaZn2) 3.80 -2.19 2.03 -1.95 2.09 0.95", "O 99 (In2GaZn) 3.87 -1.44 -1.20 -1.12 -1.32 0.55", "O 115 (InGaZn2) 3.90 2.19 2.11 2.03 2.24 0.73", "Ga 34 (4 O) 3.99 -8.4 -13.9 -13.9 -14.5 0.56"]}, "run_times": ["r²SCAN ground state, with core levels and field gradients, in VASP, 2 runs (162 to 163 atoms): 872 to 1,687 s each on 16 vCPUs (AMD EPYC, Intel Xeon).", "LAK ground state, with core levels and field gradients, in VASP (163 atoms): 751 s on 16 vCPUs (AMD EPYC).", "HSE06 ground state, with core levels and field gradients, in VASP (163 atoms): 2,467 s on 16 vCPUs (Intel Xeon)."]}